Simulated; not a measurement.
{"formula": "AsS5F", "space_group": "P1", "property": "electric field gradients and quadrupole couplings", "method": {"name": "r²SCAN+rVV10", "program": "dft", "known_error": "In our tests on 74 crystals, 83 quadrupole couplings of various elements lay typically 10% from the measured ones, and within 25% four times in five, though small ones can be far off."}, "notes": ["The gradients are for atoms at rest. Vzz is the tensor's principal value of largest size. A coupling is the size of eQVzz/h, for the isotope's tabulated quadrupole moment Q (Stone, IAEA, INDC(NDS)-0833, 2021). A site's number counts its element's sites in the structure's order.", "The remaining notes are on the crystal's structure and ground state.", "The gap in r²SCAN+rVV10 is typically 20 to 30% too narrow, by our tests."], "caution": "Some of these results are doubtful; see the notes after them.", "values": {"sites": {"As": {"Vzz_1e21_V_per_m2": 27.4, "asymmetry": 0.85, "Vzz_axis": "at 17° to its shortest bond (to F)", "isotope": "75As", "quadrupole_coupling_size_MHz": 206, "highest_NQR_line_MHz": 115}, "S1": {"Vzz_1e21_V_per_m2": -21.5, "asymmetry": 0.79, "isotope": "33S", "quadrupole_coupling_size_MHz": 36.1, "highest_NQR_line_MHz": 19.9}, "S2": {"Vzz_1e21_V_per_m2": -26.8, "asymmetry": 0.52, "isotope": "33S", "quadrupole_coupling_size_MHz": 45.1, "highest_NQR_line_MHz": 23.5}, "S3": {"Vzz_1e21_V_per_m2": -27.1, "asymmetry": 0.53, "isotope": "33S", "quadrupole_coupling_size_MHz": 45.4, "highest_NQR_line_MHz": 23.7}, "S4": {"Vzz_1e21_V_per_m2": -27.3, "asymmetry": 0.52, "isotope": "33S", "quadrupole_coupling_size_MHz": 45.8, "highest_NQR_line_MHz": 23.9}, "S5": {"Vzz_1e21_V_per_m2": -23.8, "asymmetry": 0.88, "isotope": "33S", "quadrupole_coupling_size_MHz": 39.9, "highest_NQR_line_MHz": 22.4}, "F": {"Vzz_1e21_V_per_m2": 18.1, "asymmetry": 0.02}}}, "structure": {"cell": {"a": 4.471, "b": 4.631, "c": 8.088, "alpha": 104.14, "beta": 88.26, "gamma": 100.81}, "sites": [["As", "1a", 0, 0, 0], ["S", "1a", 0.0301, 0.2191, 0.7771], ["S", "1a", 0.0584, 0.71, 0.3356], ["S", "1a", 0.3819, 0.7096, 0.5149], ["S", "1a", 0.6662, 0.4283, 0.3858], ["S", "1a", 0.7462, 0.5144, 0.869], ["F", "1a", 0.375, 0.9183, -0.0148]], "relaxed_in": "r²SCAN+rVV10", "starting_structure": "a calculated one from the Alexandria database"}, "ground_state": {"method": "r²SCAN+rVV10", "program": "dft", "energy_above_hull_meV_per_atom": 101, "magnetic_order": "none"}, "notes_on_the_results": {"notes": ["By Löwdin's projections, As's p orbital along the axis of Vzz holds 0.51 electrons, and the two across it 0.96 each on average. These counts move charge from anions to cations, so they compare only between sites with like neighbours, and to about 0.03 electron. In our tests such counts followed large changes of a gradient, but not always those of about 10%.", "Where the asymmetry is near 1, Vzz's sign and axis say little."]}, "run_times": {"this_property": ["r²SCAN+rVV10 single point with electric field gradients (7 atoms, 270 k-points): 10 s on 16 vCPUs (AMD EPYC).", "r²SCAN+rVV10 single point (7 atoms, 270 k-points): 11 s on 16 vCPUs (AMD EPYC).", "Together these used 5.6 vCPU-minutes."]}}